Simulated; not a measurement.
{"formula": "La2Sn2O7", "space_group": "Fd-3m", "property": "core-level shift in X-ray photoemission", "of": {"line": "O 1s", "reference": "IrO₂, in space group 136"}, "method": {"name": "r²SCAN without spin–orbit coupling, with a core electron taken out of one atom in a supercell of 88 atoms, and the valence electrons relaxed (ΔSCF). Our own script subtracts the reference crystal's result", "program": "VASP 6.6.1, with our DFT code and pydefect 0.10.1 for a charged supercell's images", "known_error": "In our tests on 16 lines of oxides with a gap, 11 shifts were 0.4 to 1.5 eV above the measured ones, by 1.1 on average, and the others, which were Ti's and those of the narrow-gap Bi₂O₂Se, were up to 0.8 below them."}, "notes": ["The hole leaves the supercell charged. The screening part includes a correction of +0.45 eV for its periodic images, with the electrons' permittivity of 4.2 that our DFT code gives in r²SCAN.", "Counted from the valence band's top, as the known error's measurements of such crystals are too, a shift tells as much of that top as of the atom's charge. Counted from the Fermi level, as most spectra are, the line would lie higher by up to that top's real distance from the conduction band. The top is r²SCAN's, whose error differs between kinds of state, so a small shift between two crystals with unlike tops may be the functional's.", "The sites of O are numbered as the structure lists them, and a value without a site is the mean over its atoms.", "A positive shift is a higher binding energy than the reference's. The initial-state part is from the level's depth in the ground state, and the screening part is positive where the hole is screened less well than in the reference. Satellites, vibrations and surfaces are left out.", "The level's depth is from the crystal's own cell, and the screening part from two runs of the supercell with the same settings, with the hole and without. There the hole's atom is a species of its own, and the others may have softer PAW files.", "The reference was calculated at its measured structure.", "The remaining notes are on the crystal's structure and ground state.", "The gap in r²SCAN is typically 20 to 30% too narrow, by our tests."], "structure": {"origin_choice": 2, "cell": {"a": 10.728}, "sites": [["La", "16c", 0, 0, 0], ["Sn", "16d", 0.5, 0.5, 0.5], ["O", "8a", 0.125, 0.125, 0.125], ["O", "48f", 0.4201, 0.125, 0.125]], "relaxed_in": "r²SCAN", "starting_structure": "a calculated one from the Materials Project"}, "values": {"binding_energy_from_the_valence_band_top_eV": 527.79, "binding_energy_shift_eV": -2.21, "initial_state_part_eV": -3.68, "screening_part_eV": 1.47, "binding_energy_from_the_valence_band_top_by_site_eV": {"O1": 527.91, "O2": 527.77}, "binding_energy_shift_by_site_eV": {"O1": -2.09, "O2": -2.23}, "initial_state_part_by_site_eV": {"O1": -3.59, "O2": -3.69}, "screening_part_by_site_eV": {"O1": 1.5, "O2": 1.46}, "counted_from": "the valence band's top", "reference_counted_from": "the Fermi level"}, "ground_state": {"method": "r²SCAN", "program": "our DFT code", "energy_above_hull_meV_per_atom": 0, "magnetic_order": "none"}, "run_times": {"this_property": ["Our DFT code, r²SCAN DFPT permittivity and Born charges with their ground state (22 atoms, 3×3×3 k-mesh, 3×3×3 k-mesh for the density and further k-points of its own for the field's response): 14 s on 16 vCPUs (AMD EPYC).", "pydefect, image-charge correction: 2 s on 4 vCPUs (AMD EPYC).", "Its runs, timed or not, include those on its reference."]}}